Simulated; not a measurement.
{"formula": "Sc4RuIn", "space_group": "C2/c", "property": "relaxed structure and formation energy", "method": {"name": "r²SCAN", "program": "dft", "known_error": "On alloys and other crystals with few anions or none in our tests, it missed measured formation enthalpies by 0.05 eV per atom and volumes by 1.5% on average. Its competing phases and elements may have used any of our builds. Put on one zero, their energies agreed within 0.13 meV per atom in nine of ten, but about one magnetic run in fifty ended in another state."}, "notes": ["The hull is built from a list of measured and predicted phases of these elements, in the same method. Most of those were relaxed by a learned potential and then loosely by DFT, which in a few left the potential's cell as it was.", "In our tests the cohesive energies of 22 transition metals missed by 0.4 eV per atom on average, and a compound carries its elements' errors in proportion.", "The states at the Fermi level are averaged over about 0.1 eV.", "A label such as Sc1 counts that element's sites, in the structure's order.", "The formation energy is relative to hcp Sc (ferromagnetic in r²SCAN, unlike the real metal; the moments lower that metal by about 40 meV per Sc atom), hcp Ru and tetragonal In.", "Our list of phases has no other structure of this formula, so none was compared."], "caution": "Some of these results are doubtful; see the notes after them.", "values": {"formation_energy_eV_per_atom": -0.412, "energy_above_hull_meV_per_atom": 80, "cohesive_energy_eV_per_atom": 4.55, "band_gap_eV": 0.0, "states_at_fermi_level_per_eV_per_atom": 0.97, "unenhanced_sommerfeld_coefficient_mJ_per_K2_per_mol_of_atoms": 2.28, "density_g_per_cm3": 4.78, "volume_Å3_per_atom": 22.9, "magnetic_order": "ferromagnetic", "kind_of_order_is_decided_in_this_method": false, "net_moment_μB_per_formula_unit": 0.89, "dimensions_of_bonding": 3, "is_polar": false, "nearest_neighbours_Å": {"Sc–Ru": 2.6, "Sc–In": 3.01}, "neighbours": {"Sc1": "2 Ru at 2.60 and 2.65 Å (67° apart), 2 In at 3.01 and 3.10 Å and 8 Sc at 3.22 to 3.62 Å", "Sc2": "2 Ru at 2.77 and 2.80 Å, 3 In (1 at 3.05, 1 at 3.26 and 1 at 3.59 Å) and 8 Sc at 3.22 to 3.62 Å", "Ru": "8 Sc at 2.60 to 2.80 Å and 2 Ru at 2.89 Å", "In": "10 Sc at 3.01 to 3.59 Å"}, "lowest_mixture_of_other_formulas": [{"formula": "Sc2In", "space_group": "P6_3/mmc", "share_of_atoms": 0.5, "formation_energy_eV_per_atom": -0.477, "structure_is_from": "the Materials Project"}, {"formula": "Sc2Ru", "space_group": "I4/mmm", "share_of_atoms": 0.5, "formation_energy_eV_per_atom": -0.506, "structure_is_from": "OQMD"}], "energy_above_that_mixture_meV_per_atom": 80}, "structure": {"cell": {"a": 8.222, "b": 12.165, "c": 5.779, "beta": 108.02}, "sites": [["Sc", "8f", 0.108, 0.1666, 0.0508], ["Sc", "8f", 0.22, 0.4225, 0.3806], ["Ru", "4e", 0, 0.0014, 0.25], ["In", "4e", 0, 0.6287, 0.25]], "relaxed_in": "r²SCAN", "before_relaxation": {"source": "a guess, made by putting other elements into a known structure and scaling its cell", "space_group": "C2/c", "cell": {"a": 8.192, "b": 12.203, "c": 5.77, "beta": 107.28}, "sites": [["Sc", "8f", 0.1073, 0.1686, 0.0474], ["Sc", "8f", 0.2231, 0.4248, 0.3923], ["Ru", "4e", 0, 0.0003, 0.25], ["In", "4e", 0, 0.6256, 0.25]]}}, "notes_on_the_results": {"notes": ["DFT reaches this structure both by itself and after a learned potential has taken the relaxation's first steps. No distortion of lower symmetry was looked for, except any that an order of spins or orbitals brings, so the crystal may be unstable against one.", "The magnetic order is undecided, since the lowest states are too close to rank with confidence. DFT often gives a metal weak moments that the real one lacks, so this one's may not be real."]}, "run_times": {"relaxation_and_ground_state": ["The learned potential PET-MAD, first guess at the structure, which DFT may not use (12 atoms): 13 s on 4 vCPUs (AMD EPYC).", "r²SCAN single point, 3 runs (12 atoms): from 26 s (135 k-points, light settings) to 57 s (36 k-points, spin-polarised) on 4 vCPUs (Intel Xeon), summing to 2.3 min.", "r²SCAN single point, 10 runs (12 atoms): from 16 s (360 k-points) to 83 s (135 k-points, spin-polarised, light settings) on 16 vCPUs, summing to 7.3 min.", "r²SCAN relaxation, 2 runs (12 atoms, spin-polarised): 50 s (60 k-points, 4 steps) and 1.8 min (175 k-points, 6 steps) on 16 vCPUs (Intel Xeon).", "r²SCAN single point with band energies (12 atoms, 360 k-points, bands at 222 k-points, spin-polarised): 55 s on 16 vCPUs (AMD EPYC).", "Together these used 3.1 vCPU-hours."]}}